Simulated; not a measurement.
{"formula": "Ba4IrGa3", "space_group": "Pmm2", "property": "Mössbauer parameters", "of": {"nucleus": "193Ir"}, "method": {"name": "r²SCAN", "program": "dft", "known_error": "These runs use's own PAW data, which differ from the ground state's."}, "notes": ["Spin–orbit coupling is left out, which can move the gradients at and beside Ir. In our tests it moved some heavy elements' by next to nothing, and Bi's in Bi₂Se₃ by over half.", "Where the asymmetry is near 1, the signs and Vzz's axis say little."], "structure": {"cell": {"a": 4.502, "b": 5.022, "c": 11.832}, "sites": [["Ba", "1a", 0, 0, 0], ["Ba", "1b", 0, 0.5, 0.4719], ["Ba", "1c", 0.5, 0, 0.7011], ["Ba", "1d", 0.5, 0.5, 0.1967], ["Ir", "1a", 0, 0, 0.2979], ["Ga", "1b", 0, 0.5, 0.7929], ["Ga", "1c", 0.5, 0, 0.3851], ["Ga", "1d", 0.5, 0.5, 0.9005]], "relaxed_in": "r²SCAN", "starting_structure": "a calculated one from the Alexandria database"}, "values": {"sites": {"Ir": {"isomer_shift_mm_per_s": 1.35, "quadrupole_splitting_mm_per_s": 2.95, "Vzz_1e21_V_per_m2": 17.3, "asymmetry": 0.83, "Vzz_axis": "along b"}}}, "ground_state": {"method": "r²SCAN", "program": "dft", "energy_above_hull_meV_per_atom": 48, "magnetic_order": "none"}, "notes_on_the_results": {"notes": ["The parameters are for atoms at rest. Velocities are for the γ ray of 73 keV. The splitting has the sign of eQVzz, for the ground level's tabulated quadrupole moment Q of +751 mb (Stone, IAEA, INDC(NDS)-0833, 2021).", "By Löwdin's projections in the DFT code, Ir's d orbitals hold 8.24 electrons, and dxy + dx²−y² − (dxz + dyz)/2 − dz² is −0.08, with z along the axis of Vzz. These counts move charge from anions to cations, so they compare only between sites with like neighbours, and to about 0.03 electron. A positive imbalance makes Vzz more positive, but uneven p orbitals, which aren't counted, often outweigh it.", "The isomer shift is against Ir metal, from the density at the nucleus by a straight line that is fitted to the measured shifts of 7 sites. So few sites make the known error itself unsure, and five of them are complex ions, which we calculated in salts of our own choice."]}, "run_times": {"this_property": ["r²SCAN single point with electric field gradients (8 atoms, 1,430 k-points): 4.5 min on 4 vCPUs (Intel Xeon).", "r²SCAN single point with electric field gradients on a coarser k-mesh as a check (8 atoms, 704 k-points): 48 s on 4 vCPUs (Intel Xeon).", "r²SCAN single point (8 atoms, 336 k-points): 39 s on 4 vCPUs (Intel Xeon).", "Together these used 24 vCPU-minutes."]}}